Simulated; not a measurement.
{"title": "Selective deposition: binding and first reactions of SiMe₂Cl₂ [dichlorodimethylsilane] on bare W(110)", "notation": "A star marks what is bound to the surface. Me is methyl.", "series": [{"series": "Selective deposition: SiMe₂Cl₂ [dichlorodimethylsilane] on each surface", "what_changes": "the surface"}, {"series": "Selective deposition: each inhibitor on bare W(110)", "what_changes": "the inhibitor"}], "method": {"slab": "The slab was cut from the bulk crystal, with 4 atomic layers. The lowest 2 are held at the bulk's places. For this record DFT relaxed all but the 32 held atoms of the slab's 64 (W₆₄), in a periodic cell of 10.95 by 10.95 Å at 109° (1.13 nm²) that is 25 Å high.", "dft": "Plane-wave PAW DFT, with a cutoff of 510 eV (around which the plane waves fade out), a 3×3 mesh of k-points centred on Γ, Gaussian smearing of 0.2 eV and a dipole correction. Each gas is one molecule in a box, at the same cutoff. Structures were converged on r²SCAN+rVV10's own forces, to 0.03 eV/Å unless a doubt says otherwise, by our optimiser, in which a learned potential only chooses the next point. Each energy is then a single point with a search for lower electronic states, magnetic ones included. The values in optB88-vdW, rev-vdW-DF2 and RPBE are such single points on r²SCAN+rVV10's structures, and not those methods' own minima or saddles. RPBE has no dispersion term, so can put a state that dispersion binds, as it does a large adsorbed molecule, far too high.", "search_for_poses": "Poses of the whole molecule were proposed by the learned potential PET-MAD-S 1.6.0 and another learned potential, from 240 starts and by brief heating. DFT relaxed 6 of the lowest. The bound state is the lowest that stayed whole, of those and of the reactions' own starts, and a lower one may exist.", "search_for_reactions": "The sorts of reaction were chosen by rule, from the molecule's groups and the face's sites. Each was searched with the potential PET-MAD (PET-MAD-S 1.6, learned from r²SCAN without spin), with D3(BJ) added, from many docked starts at a few sites of each kind and from the lowest poses, by climbing from half-made bonds and by driving them. DFT followed the likeliest paths of the likeliest sorts, going by their tops and by how firmly their products are held. A product is its own path's, and a lower one may lie at another site. A saddle has a negative curvature in DFT, and was followed down on both sides. No barrier was searched for between the gas, the bound state and a path's own start. A lower path, or another reaction altogether, may exist.", "warnings": "The optimiser's points go through the program's interface for dynamics, which can warn of a trajectory's energy whenever the search jumps to an unrelated structure. A real change of electronic state at a given structure shows against its single point, and is then listed as a doubt.", "states": "All of these are r²SCAN+rVV10's, unless a key names another method. An atom's number is its place in the cell, and a bonded neighbour is any atom within about 1.3 times the sum of the covalent radii, which at a saddle can be a mere contact. Energies count from the surface before the step, with any arriving gas far away. An imaginary wavenumber is from DFT's curvature along a direction that the optimiser's model gave, so its size is a lower limit. Where a molecule has no bound empty level, its LUMO is a state of its box. A d band's centre is taken from 10 eV below the Fermi level to 5 eV above. The dipole is the whole cell's, and is positive where its positive end is on top. Lists of vibrations hold the other atoms still, and so can give a smaller imaginary one. Positions are those of the molecule and the atoms that hold it, with the vacuum along +z."}, "known_errors": ["This method's transition states missed our check against measurements: r²SCAN+rVV10 put 18 of 19, mostly of small molecules on silicon and metals, lower against the gas than experiments do, and was off by 0.38 eV on average (76% of their mean size, or 3.7 decades in a rate at 250 °C), and rev-vdW-DF2 by 0.30 eV (59%). A second check judged r²SCAN+rVV10's mean errors by pass marks that we fixed beforehand. Its measurements are mostly of small molecules, and its desorptions mostly of weakly bound ones, near 200 K. The 55 free-energy barriers to desorption from metals were 22% off, mostly too high, which passes, but is no better than guessing one value for all (rev-vdW-DF2 was 30% off, mostly too low, and misses). Without Au and Ag r²SCAN+rVV10's error is 32%, which would miss. The 31 on bare oxides and graphite were 18% off, which passes (rev-vdW-DF2 was 29% off, and misses). The 20 prefactors of desorption were 1.5 decades off, mostly too high, which only just passes, but is no better than guessing one value for all. The 16 free-energy barriers to a first reaction on metals were 26% off, mostly too low, which misses (rev-vdW-DF2 was 26% off, mostly too low, and misses). The 14 free-energy barriers to a layer's decomposition on metals were 51% off, mostly too high, which misses, and is no better than guessing one value for all (rev-vdW-DF2 was 50% off, and misses). The worst was four times too high, in a perfect layer that left its fragments no free site, and 3 more layers gave no value. The 10 chances that a precursor reacts at a collision were 4.2 decades off, too high in 8, which misses, and is no better than guessing one value for all (rev-vdW-DF2 was 4.0 decades off, too high in 8, and misses). About half of those references are our estimates from the dose that saturates a face, whereas the calculation is for its best site. The 12 chances that H₂ or CH₄ reacts at a collision with a metal were 1.6 decades off, too high in 12, which passes (rev-vdW-DF2 was 1.0 decades off, too high in 10, and passes). The 43 full layers' densities were 27% off, which misses. On metals the outcome was right for 42 of 43 molecules that react on heating, and 18 of 27 that leave whole, which misses. Another 5 of its slowest cases hadn't ended. No rate was checked for a precursor of Mo, Ru or Hf, on a native oxide, or for any precursor on a layer.", "In r²SCAN+rVV10, 39 bound states moved by 0.02 eV on average (1% of the binding), and by 0.2 eV at most. The tops of 34 fastest reactions moved by 0.11 eV (11% of the barrier): four were lower by 0.1 to 0.5 eV, and three were higher, the worst by 0.8 and 1.2 eV. Once a slower reaction's top fell by 0.5 eV, which made it the fastest. Both searches share their potentials and their rules for sites, so they can miss the same path.", "Outside the rates, energies are electronic ones, extrapolated to no smearing, with no zero-point, thermal or entropy terms and no spin–orbit coupling. They hold for this slab and coverage, and the slab's size wasn't varied for this case.", "The face is one ideal slab, without steps, defects or impurities other than any that its description names, and it carries one such molecule in each cell.", "These are calculated steps on ideal slabs, and no forecast of whether or where a film grows, even where the methods agree. A rule that we built on such steps called 22 of 50 published cases of selective deposition rightly (44%), where always saying “no selectivity” gets 25."], "binding": {"value": {"quantity": "adsorption energy, which is negative where it binds. With its sign turned it's the barrier to desorption, if none lies in the way of adsorption", "eV": {"r²SCAN+rVV10": -0.84, "optB88-vdW": -0.72, "rev-vdW-DF2": -0.68, "RPBE": 0.39}, "agreement": "The slab's 3 methods with dispersion agree on the sign, and span 0.16 eV, or 19% of r²SCAN+rVV10's value. RPBE, without dispersion, has the opposite sign to r²SCAN+rVV10."}, "relaxed_poses_above_the_lowest_in_r²SCAN+rVV10_eV": "0.00 (it reacted), 0.00 (it reacted), 0.00 (it reacted), 2.25, 2.29, 2.37. These are the relaxations' own energies, before any search for a lower magnetic state.", "held_by": "2 bonds between its Cl and the face's W", "shortest_distances_Å": {"its Cl to the face's W": 2.73}, "states": {"the surface alone": {"bonded_neighbours_Å": {"W54": "10 W at 2.68 to 3.16", "W59": "10 W at 2.68 to 3.16"}, "bader_charges_e": {"W54": -0.06, "W59": -0.06}, "work_function_eV": 4.99, "d_band_centres_from_the_fermi_level_eV": {"W54": -0.2, "W59": -0.2}, "dipole_e_Å": 0.06}, "the free molecule": {"bonded_neighbours_Å": {"Cl74": "Si65 2.06", "Cl75": "Si65 2.06"}, "bader_charges_e": {"Cl74": -0.79, "Cl75": -0.79}, "homo_lumo_gap_eV": {"r²SCAN+rVV10": 7.33}}, "the bound molecule": {"bonded_neighbours_Å": {"W54": "10 W at 2.72 to 3.17, Cl75 2.73", "W59": "10 W at 2.72 to 3.17, Cl74 2.73", "Cl74": "Si65 2.09, W59 2.73", "Cl75": "Si65 2.09, W54 2.73"}, "bader_charges_e": {"W54": 0.07, "W59": 0.07, "Cl74": -0.8, "Cl75": -0.8, "sum over the atoms from the gas": -0.06}, "work_function_eV": 3.48, "dipole_e_Å": 1.0}}, "vibrations": {"method": "r²SCAN+rVV10, harmonic, with imaginary wavenumbers written as negative", "moving_atoms": "C2H6Cl2Si", "zero_point_energy_less_the_reactants_eV": -0.0, "wavenumbers_per_cm": [3124, 3112, 3105, 3061, 3026, 2967, 1445, 1441, 1417, 1407, 1279, 1274, 847, 809, 808, 747, 698, 685, 481, 427, 231, 219, 217, 171, 169, 162, 109, 88, 86, 65, 48, 41, 36]}, "positions_Å": "W54 5.47 7.74 12.70; W59 7.30 10.33 12.70; Si65 5.91 9.37 16.42; C66 4.41 10.43 16.39; H67 4.62 11.38 16.89; H68 4.07 10.66 15.37; H69 3.59 9.93 16.91; C70 6.54 8.93 18.09; H71 7.43 8.30 18.01; H72 5.78 8.39 18.65; H73 6.81 9.83 18.65; Cl74 7.49 10.32 15.42; Cl75 5.55 7.57 15.43"}, "reactions": [{"sort": "scission of its Si–Cl bond", "equation": "SiMe₂Cl₂ → SiC₂H₆* + Cl* + Cl*, in which further bonds part too", "reacting_bonds": {"where_the_path's_search_began": "over one W atom", "bonds_to_break": ["Si65–Cl74"], "pairs_that_the_search_drew_together": ["Si65–W49", "Cl74–W49"]}, "outcome": "One saddle was found on the path. The product has a lower form, which a learned potential found and DFT relaxed, and the way to it wasn't calculated. The reaction energy is that form's.", "doubts": ["Some of these results are doubtful; see the notes after them."], "values": [{"quantity": "barrier, from the bound molecule to the highest saddle", "eV": {"r²SCAN+rVV10": 0.39, "optB88-vdW": 0.43, "rev-vdW-DF2": 0.38, "RPBE": 0.55}, "agreement": "The slab's 3 methods with dispersion span 0.05 eV, or 13% of r²SCAN+rVV10's value."}, {"quantity": "energy of the highest saddle, from the reactants apart", "eV": {"r²SCAN+rVV10": -0.45, "optB88-vdW": -0.3, "rev-vdW-DF2": -0.31, "RPBE": 0.95}, "agreement": "The slab's 3 methods with dispersion agree on the sign, and span 0.15 eV, or 33% of r²SCAN+rVV10's value. RPBE, without dispersion, has the opposite sign to r²SCAN+rVV10."}, {"quantity": "reaction energy with all the products on the surface, from the reactants apart", "eV": {"r²SCAN+rVV10": -3.67, "optB88-vdW": -2.98, "rev-vdW-DF2": -3.18, "RPBE": -1.54}, "agreement": "The slab's 3 methods with dispersion agree on the sign, and span 0.69 eV, or 19% of r²SCAN+rVV10's value. RPBE, without dispersion, has the same sign as r²SCAN+rVV10."}], "notes": ["In the potential, 3 of the 31 paths that were found reached the product with no saddle."], "states": [{"state": "the path's start", "is": "a minimum", "energy_eV": -0.8, "lengths_Å": {"Si65–Cl74": 2.09, "Si65–W49": 4.03, "Cl74–W49": 2.77}, "bonded_neighbours_Å": {"W49": "10 W at 2.71 to 3.20, Cl74 2.77", "Si65": "C66 1.84, C70 1.85, Cl74 2.09, Cl75 2.09", "Cl74": "Si65 2.09, W49 2.77"}, "bader_charges_e": {"W49": 0.07, "Si65": 2.93, "Cl74": -0.8, "sum over the atoms from the gas": -0.06}, "work_function_eV": 3.49, "dipole_e_Å": 1.0, "other_bonds_since_the_reactants": "W53–Cl75 formed"}, {"state": "the saddle", "is": "a saddle", "energy_eV": -0.45, "lengths_Å": {"Si65–Cl74": 2.16, "Si65–W49": 3.38, "Cl74–W49": 2.62}, "imaginary_wavenumber_per_cm": 168, "bonded_neighbours_Å": {"W49": "Cl74 2.62, 10 W at 2.71 to 3.20", "Si65": "C66 1.85, C70 1.86, Cl75 2.15, Cl74 2.16", "Cl74": "Si65 2.16, W49 2.62"}, "bader_charges_e": {"W49": 0.06, "Si65": 2.76, "Cl74": -0.8, "sum over the atoms from the gas": -0.22}, "work_function_eV": 3.84, "dipole_e_Å": 0.78, "other_bonds_since_the_reactants": "W53–Cl75 formed"}, {"state": "the path's end", "is": "a minimum", "energy_eV": -3.13, "lengths_Å": {"Si65–Cl74": 3.27, "Si65–W49": 2.48, "Cl74–W49": 2.56}, "bonded_neighbours_Å": {"W49": "Si65 2.48, Cl74 2.56, 10 W at 2.72 to 3.19", "Si65": "C70 1.88, C66 1.91, W49 2.48, W53 2.67, W52 2.68", "Cl74": "W50 2.53, W61 2.53, W49 2.56"}, "bader_charges_e": {"W49": 0.22, "Si65": 1.3, "Cl74": -0.64, "sum over the atoms from the gas": -1.41}, "work_function_eV": 4.11, "dipole_e_Å": 0.61, "other_bonds_since_the_reactants": "W50–Cl74, W52–Si65, W52–C66, W53–Si65, W53–Cl75, W56–Cl75, W57–Cl75 and W61–Cl74 formed, and Si65–Cl75 parted"}, {"state": "the settled product", "bonded_neighbours_Å": {"W49": "Cl74 2.52, Si65 2.63, 10 W at 2.70 to 3.21", "Si65": "C70 1.88, C66 1.93, W53 2.53, W52 2.62, W49 2.63", "Cl74": "W49 2.52, W61 2.54, W50 2.55"}, "bader_charges_e": {"W49": 0.25, "Si65": 1.18, "Cl74": -0.64}, "work_function_eV": 4.16, "dipole_e_Å": 0.57}], "vibrations_at_its_top": {"method": "r²SCAN+rVV10, harmonic, with imaginary wavenumbers written as negative", "moving_atoms": "C2H6Cl2Si", "zero_point_energy_less_the_reactants_eV": -0.02, "wavenumbers_per_cm": [3115, 3105, 3104, 3033, 3018, 2935, 1448, 1443, 1433, 1398, 1276, 1266, 832, 816, 783, 759, 701, 663, 425, 339, 258, 235, 217, 189, 177, 160, 136, 127, 69, 55, 38, 33, -165]}, "positions_Å": {"the saddle": "W49 3.67 5.14 12.71; W53 6.37 5.18 12.73; Si65 4.76 4.55 15.85; C66 4.46 2.72 15.98; H67 4.89 2.38 16.93; H68 3.38 2.52 15.98; H69 4.92 2.13 15.19; C70 4.86 5.34 17.53; H71 3.93 5.18 18.07; H72 5.04 6.41 17.45; H73 5.69 4.90 18.10; Cl74 2.99 5.60 15.20; Cl75 6.81 4.89 15.27", "the settled product": "W49 3.70 5.13 12.74; W50 2.74 7.76 12.68; W52 4.51 2.55 12.70; W53 6.40 5.19 12.72; W57 9.21 5.13 12.67; W58 8.19 7.76 12.67; W61 0.90 5.16 12.67; Si65 5.18 4.14 14.67; C66 4.89 2.34 15.31; H67 5.81 2.01 15.80; H68 4.07 2.41 16.03; H69 4.59 1.48 14.66; C70 5.23 5.06 16.31; H71 4.32 4.85 16.88; H72 5.32 6.14 16.16; H73 6.08 4.72 16.91; Cl74 2.28 6.11 14.58; Cl75 7.98 6.12 14.57"}, "notes_on_the_results": {"doubts": ["By the path's end, W52–Si65, W53–Si65, W53–Cl75, W56–Cl75 and W57–Cl75 formed, and Si65–Cl75 parted too. The energies include that."]}}, {"sort": "a reaction in which its Si–Cl bond parts", "equation": "SiMe₂Cl₂ → SiC₂H₆* + Cl* + Cl*", "reacting_bonds": {"where_the_path's_search_began": "as in a pose that reacted while it was relaxed", "bonds_to_break": ["Si65–Cl74"], "pairs_that_the_search_drew_together": ["Si65–W59", "Cl74–W62"], "bonds_free_to_break_or_stay": ["Si65–Cl75"]}, "outcome": "One saddle was found on the path. The product has a lower form, which a learned potential found and DFT relaxed, and the way to it wasn't calculated. The reaction energy is that form's.", "values": [{"quantity": "barrier, from the bound molecule to the highest saddle", "eV": {"r²SCAN+rVV10": 0.39, "optB88-vdW": 0.43, "rev-vdW-DF2": 0.38, "RPBE": 0.56}, "agreement": "The slab's 3 methods with dispersion span 0.05 eV, or 13% of r²SCAN+rVV10's value."}, {"quantity": "energy of the highest saddle, from the reactants apart", "eV": {"r²SCAN+rVV10": -0.44, "optB88-vdW": -0.29, "rev-vdW-DF2": -0.3, "RPBE": 0.96}, "agreement": "The slab's 3 methods with dispersion agree on the sign, and span 0.15 eV, or 34% of r²SCAN+rVV10's value. RPBE, without dispersion, has the opposite sign to r²SCAN+rVV10."}, {"quantity": "reaction energy with all the products on the surface, from the reactants apart", "eV": {"r²SCAN+rVV10": -3.71, "optB88-vdW": -3.02, "rev-vdW-DF2": -3.22, "RPBE": -1.6}, "agreement": "The slab's 3 methods with dispersion agree on the sign, and span 0.69 eV, or 19% of r²SCAN+rVV10's value. RPBE, without dispersion, has the same sign as r²SCAN+rVV10."}], "states": [{"state": "the saddle", "is": "a saddle", "energy_eV": -0.44, "lengths_Å": {"Si65–Cl74": 2.16, "Si65–W59": 3.56, "Cl74–W62": 3.37, "Si65–Cl75": 2.15}, "imaginary_wavenumber_per_cm": 167, "bonded_neighbours_Å": {"W59": "Cl75 2.59, 10 W at 2.71 to 3.19", "W62": "10 W at 2.65 to 3.20", "Si65": "C70 1.85, C66 1.86, Cl75 2.15, Cl74 2.16", "Cl74": "Si65 2.16, W58 2.62", "Cl75": "Si65 2.15, W59 2.59"}, "bader_charges_e": {"W59": 0.13, "W62": -0.05, "Si65": 2.75, "Cl74": -0.8, "Cl75": -0.79, "sum over the atoms from the gas": -0.22}, "work_function_eV": 3.84, "dipole_e_Å": 0.78, "other_bonds_since_the_reactants": "W58–Cl74 formed"}, {"state": "the settled product", "bonded_neighbours_Å": {"W59": "Cl75 2.53, 10 W at 2.69 to 3.22, Si65 2.76", "W62": "Cl74 2.61, 10 W at 2.70 to 3.24, Si65 3.01", "Si65": "C66 1.89, C70 1.92, W63 2.51, W58 2.62, W59 2.76, W62 3.01", "Cl74": "W61 2.45, W57 2.60, W62 2.61", "Cl75": "W59 2.53, W55 2.57, W60 2.57"}, "bader_charges_e": {"W59": 0.25, "W62": 0.18, "Si65": 1.14, "Cl74": -0.65, "Cl75": -0.65}, "work_function_eV": 4.21, "dipole_e_Å": 0.54}]}], "other_sorts_that_were_searched": [{"sort": "scission of one of its C–H bonds", "equation": "SiMe₂Cl₂ → C₂H₅Cl₂Si* + H*, by C–H scission", "outcome": "The potential ranked it behind those above, so DFT didn't follow it."}], "rates": {"about": "Rates are by transition-state theory, from each named method's energies on r²SCAN+rVV10's structures, with a value for each temperature. The spread is the range of the methods' logarithms. rev-vdW-DF2 and optB88-vdW are close kin, so their agreement shows little. Gases are ideal, with their translation, rigid rotation, symmetry number and spin. Calculated vibrations are r²SCAN+rVV10's harmonic ones, of the whole molecule and of the surface's light atoms that it engages. A small imaginary one counts as real, and any under 50 cm⁻¹ is raised to that. Estimated vibrations come from a rule of ours, which turns a gas's rigid motions into soft vibrations and is fitted to calculated ones, so their prefactors are only typical ones. On 919 calculated states, most of them outside that fit, it misses the free energy's thermal part by 12% on average (about 13-fold in a rate at 280 °C), and by far more with bulky ligands, so it's shifted to match a like calculated state where there is one. Every site is taken to cover 0.2 nm², to match the calculated one, to ignore its neighbours and to trap each molecule that strikes it while it's empty. Desorption follows from that by detailed balance. “At once” marks a constant over kT/h, about 10¹³ s⁻¹, where this theory fails and no spread is given. A reaction's rate is how fast an unreacted site is converted for good, if that were its only reaction. A product can fall back until its by-product leaves, or until a further step uses it up, which is assumed to take a second. Only the time that a site spends unreacted is counted, so a rate can exceed that step's. The rate includes the wait for a molecule, so it can't exceed the collisions, and methods that all reach that limit may still differ on the barrier. Tunnelling, other conformers and a weakly bound molecule's free gliding are left out, so the spread isn't the whole error. These are single steps on an ideal face, and not rates of growth.", "celsius": [150, 250, 350, 450], "gas_pressure_Pa": 10, "log10_collisions_with_a_site_per_second": [4.4, 4.3, 4.3, 4.2], "the_whole_molecule": {"vibrations": "calculated", "entropy_of_adsorption_J_per_mol_K_at_250_C_and_1_bar": -157, "desorption": {"log10_prefactor_per_second_at_250_C": 16.3, "arrhenius_activation_energy_eV_at_250_C": {"r²SCAN+rVV10": 0.74, "rev-vdW-DF2": 0.58, "optB88-vdW": 0.63}, "log10_rate_constant_per_second": {"r²SCAN+rVV10": [7.4, 9.2, 10.3, 11.1], "rev-vdW-DF2": [9.3, 10.7, 11.6, 12.2], "optB88-vdW": [8.8, 10.2, 11.2, 11.9], "spread": [1.9, 1.5, 1.3, 1.1]}}, "log10_share_of_sites_taken_if_it_did_not_react": {"r²SCAN+rVV10": [-3.1, -4.8, -6.0, -6.8], "rev-vdW-DF2": [-5.0, -6.4, -7.3, -7.9], "optB88-vdW": [-4.4, -5.9, -6.9, -7.6], "spread": [1.9, 1.6, 1.3, 1.1]}}, "reactions": [{"equation": "SiMe₂Cl₂ → SiC₂H₆* + Cl* + Cl*, in which further bonds part too", "vibrations": "calculated", "over_its_transition_state_from_the_bound_molecule": {"log10_prefactor_per_second_at_250_C": 12.1, "arrhenius_activation_energy_eV_at_250_C": {"r²SCAN+rVV10": 0.38, "rev-vdW-DF2": 0.37, "optB88-vdW": 0.42}, "log10_rate_constant_per_second": {"r²SCAN+rVV10": [7.6, 8.4, 9.0, 9.5], "rev-vdW-DF2": [7.7, 8.6, 9.1, 9.6], "optB88-vdW": [7.1, 8.1, 8.7, 9.2], "spread": [0.6, 0.5, 0.4, 0.4]}}, "log10_reverse_rate_constant_per_second": {"r²SCAN+rVV10": [-24.8, -17.4, -12.3, -8.7], "rev-vdW-DF2": [-20.6, -14.0, -9.5, -6.3], "optB88-vdW": [-18.3, -12.1, -7.9, -4.9], "spread": [6.5, 5.3, 4.4, 3.8]}, "log10_chance_that_a_colliding_molecule_reacts_before_it_leaves": {"r²SCAN+rVV10": [-0.2, -0.8, -1.3, -1.6], "rev-vdW-DF2": [-1.6, -2.1, -2.4, -2.6], "optB88-vdW": [-1.7, -2.2, -2.5, -2.7], "spread": [1.5, 1.4, 1.2, 1.1]}, "log10_rate_per_site_per_second_if_it_were_the_only_reaction": {"r²SCAN+rVV10": [4.1, 3.5, 3.0, 2.6], "rev-vdW-DF2": [2.8, 2.2, 1.9, 1.6], "optB88-vdW": [2.7, 2.1, 1.8, 1.6], "spread": [1.4, 1.4, 1.2, 1.0]}}, {"equation": "SiMe₂Cl₂ → SiC₂H₆* + Cl* + Cl*", "vibrations": "calculated and estimated", "over_its_transition_state_from_the_bound_molecule": {"log10_prefactor_per_second_at_250_C": 12.1, "log10_rate_constant_per_second": {"r²SCAN+rVV10": [7.5, 8.4, 9.0, 9.4], "rev-vdW-DF2": [7.7, 8.5, 9.1, 9.5], "optB88-vdW": [7.1, 8.0, 8.7, 9.2], "spread": [0.6, 0.5, 0.4, 0.3]}}, "log10_rate_per_site_per_second_if_it_were_the_only_reaction": {"r²SCAN+rVV10": [4.1, 3.5, 3.0, 2.6], "rev-vdW-DF2": [2.7, 2.2, 1.8, 1.6], "optB88-vdW": [2.6, 2.1, 1.8, 1.5], "spread": [1.5, 1.4, 1.2, 1.1]}}]}, "run_times": ["placing of the adsorbate's starts, by geometry alone: 3 s on 4 vCPUs (AMD EPYC).", "relaxations with a learned potential, and not DFT, 2 runs (75 atoms): 1 to 32 s each on one shared H100.", "anneals by molecular dynamics, and relaxations with a learned potential, and not DFT, 3 runs (75 atoms): 13 to 45 s each on one shared H100.", "search for poses with the learned potential PET-MAD-S 1.6.0 and D3 (75 atoms): 871 s on 16 vCPUs (AMD EPYC).", "r²SCAN+rVV10 relaxation, with the learned potential PET-MAD choosing the steps, 9 runs (64 to 75 atoms): 85 to 944 s each on 16 vCPUs (AMD EPYC, Intel Xeon).", "r²SCAN+rVV10 single point, with a search for lower electronic states, 10 runs (64 to 75 atoms): 468 to 2,003 s each on 16 vCPUs (AMD EPYC, Intel Xeon).", "r²SCAN+rVV10 relaxation of a molecule in the DFT code, with the learned potential PET-MAD choosing the steps (11 atoms): 39 s on 8 vCPUs (Intel Xeon).", "r²SCAN+rVV10 single point of a molecule in the DFT code, with a search for lower electronic states (11 atoms): 45 s on 8 vCPUs (Intel Xeon).", "search for the step's paths with the learned potential PET-MAD and D3(BJ), 2 runs (75 atoms): 864 to 2,167 s each on 16 vCPUs (AMD EPYC, Intel Xeon).", "r²SCAN+rVV10 search for saddles and their ends in the DFT code, with the learned potential PET-MAD choosing the steps, 2 runs (75 atoms): 2,585 to 2,735 s each on 32 vCPUs (AMD EPYC, Intel Xeon).", "rev-vdW-DF2 single point, with a search for lower electronic states, 4 runs (64 to 75 atoms): 237 to 547 s each on 16 vCPUs (AMD EPYC, Intel Xeon).", "optB88-vdW single point, with a search for lower electronic states, 4 runs (64 to 75 atoms): 236 to 2,209 s each on 16 vCPUs (AMD EPYC, Intel Xeon).", "RPBE single point, with a search for lower electronic states, 4 runs (64 to 75 atoms): 229 to 658 s each on 16 vCPUs (AMD EPYC, Intel Xeon).", "rev-vdW-DF2 single point of a molecule in the DFT code, with a search for lower electronic states (11 atoms): 29 s on 8 vCPUs (Intel Xeon).", "optB88-vdW single point of a molecule in the DFT code, with a search for lower electronic states (11 atoms): 28 s on 8 vCPUs (Intel Xeon).", "RPBE single point of a molecule in the DFT code, with a search for lower electronic states (11 atoms): 15 s on 8 vCPUs (Intel Xeon).", "rev-vdW-DF2 single points on 3 structures in the DFT code, with a search for lower electronic states, 2 runs (75 atoms): 1,258 to 1,886 s each on 16 vCPUs (Intel Xeon).", "optB88-vdW single points on 3 structures in the DFT code, with a search for lower electronic states, 2 runs (75 atoms): 1,106 to 2,215 s each on 16 vCPUs (AMD EPYC, Intel Xeon).", "RPBE single points on 3 structures in the DFT code, with a search for lower electronic states, 2 runs (75 atoms): 910 to 2,431 s each on 16 vCPUs (AMD EPYC, Intel Xeon).", "r²SCAN+rVV10 force constants by finite differences in the DFT code, 4 runs (75 atoms): 2,604 to 9,635 s each on 16 vCPUs (AMD EPYC, Intel Xeon).", "r²SCAN+rVV10 force constants by finite differences in the DFT code (11 atoms): 296 s on 8 vCPUs (AMD EPYC)."]}